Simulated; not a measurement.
{"formula": "Ba4Mn2O7", "space_group": "Cmce", "property": "lattice thermal conductivity", "of": {"temperature_K": 300}, "method": {"name": "the phonons' Boltzmann equation with three-phonon, four-phonon and isotope scattering but none by spins, and wave-like tunnelling between branches, on forces from r²SCAN+U", "program": "The DFT code, phono3py 4.13 and FourPhonon 1.3, with our own scripts for the force constants", "known_error": "In our test of r²SCAN near 300 K on 44 crystals that are bonded in three dimensions, it lay typically 13% above single crystals' measured values and 50% above polycrystals', and one in ten was off by a factor of 2. None of those was a metal or a magnet, or held hydrogen."}, "notes": ["The crystal is taken as perfectly ordered, and any mixing of its elements on one kind of site, as in a solid solution, would usually lower the conductivity, and greatly if their masses differ widely.", "The conductivity is a mean over directions, for the perfect lattice as it is at 0 K, whether or not that survives to this temperature.", "The force constants were fitted to the forces in 54 randomly displaced supercells, with Born charges found by perturbation theory with PBEsol+U, on the crystal as relaxed in that, with a U of 3.9 eV on Mn.", "The forces are those of the antiferromagnetic state that was calculated, at 0 K. Heat that the spins carry is left out, and so is their scattering of phonons. That scattering would lower the lattice's part, above all where the spins are disordered. In our test at 300 K, MnF₂, MnO and MnTe, and NiO and Fe₂O₃ with a U, came out at 0.7 to 1.4 times their measured conductivities, but Cr₂O₃ at 3.4 times.", "The strongest bonds set the cubic forces' share, which says little of a loosely held atom.", "The carriers' medians are weighted by the heat that each mode carries, and that of the free path needn't be the product of the other two. These medians follow whichever modes still carry the heat, so more scattering can raise them.", "Branches are counted from the lowest at each wavevector.", "The phonons' mesh has 270 wavevectors, and a listed mode's share of the heat is that of all its equivalent wavevectors together. The modes nearest Γ also stand for the longer waves that the mesh misses, so their shares, and those of the lowest frequencies, depend on the mesh.", "Tunnelling between branches is in the conductivity, and is left out of the shares of the heat and of the medians.", "The heat capacity and the diffusivity too are the vibrations' alone.", "Wavevectors q are in the reciprocal axes of the conventional cell.", "The remaining notes are on the crystal's structure and ground state.", "In our tests on oxides, the gap in r²SCAN with a U missed measured ones by 0.5 eV on average, and was about as often too wide as too narrow.", "r²SCAN+U can choose the wrong magnetic order, or give one to a crystal that really has none."], "caution": "Some of these results are doubtful; see the notes after them.", "values": {"conductivity_W_per_m_K": 4.9, "conductivity_by_axis_W_per_m_K": {"a": 4.3, "b": 5.2, "c": 5.3}, "isotopically_pure_conductivity_W_per_m_K": 4.9, "conductivity_in_100_nm_grains_W_per_m_K": 3.1, "conductivity_by_axis_within_one_100_nm_grain_W_per_m_K": {"a": 2.5, "b": 3.4, "c": 3.3}, "frequency_below_which_heat_is_carried_in_100_nm_grains_cm-1": {"50%": 61, "90%": 219}, "percent_of_heat_by_the_lowest_three_branches_in_100_nm_grains": 55, "lattice_thermal_diffusivity_mm2_per_s": 2.3, "isochoric_heat_capacity_MJ_per_m3_K": 2.17, "heat_carriers": {"median_free_path_nm": 58, "median_speed_km_per_s": 2.6, "median_lifetime_ps": 17, "percent_of_heat_capacity_that_carries_half_the_heat": 0.61}, "frequency_below_which_heat_is_carried_cm-1": {"50%": 48, "90%": 125}, "percent_of_heat_by_frequency_cm-1": {"0 to 25": 17, "25 to 50": 33, "50 to 75": 26, "75 to 100": 8, "100 to 125": 6, "125 to 150": 2, "150 to 175": 1, "175 to 200": 1, "200 to 225": 1, "225 to 250": 1, "over 250": 5}, "percent_of_heat_by_branch": {"1": 29, "2": 21, "3": 20, "4": 5, "5": 6, "6": 1, "7 to 78": 19}, "modes_that_carry_the_most_heat": [{"branch": 3, "at": "q = (0, 1/9, 1/5)", "equivalent_wavevectors": 4, "frequency_cm-1": 44, "speed_km_per_s": 4.8, "lifetime_ps": 32, "percent_of_heat": 3.5}, {"branch": 2, "at": "q = (1/3, 0, 0)", "equivalent_wavevectors": 2, "frequency_cm-1": 22, "speed_km_per_s": 2.5, "lifetime_ps": 140, "percent_of_heat": 3.3}, {"branch": 1, "at": "q = (0, 0, 1/5)", "equivalent_wavevectors": 2, "frequency_cm-1": 16, "speed_km_per_s": 2.7, "lifetime_ps": 200, "percent_of_heat": 3.3}, {"branch": 3, "at": "q = (1/3, 1/9, 1/5)", "equivalent_wavevectors": 8, "frequency_cm-1": 60, "speed_km_per_s": 4.6, "lifetime_ps": 17, "percent_of_heat": 3.3}, {"branch": 1, "at": "q = (0, 1/9, 1/5)", "equivalent_wavevectors": 4, "frequency_cm-1": 23, "speed_km_per_s": 2.8, "lifetime_ps": 73, "percent_of_heat": 2.5}, {"branch": 3, "at": "q = (0, 0, 1/5)", "equivalent_wavevectors": 2, "frequency_cm-1": 31, "speed_km_per_s": 5.0, "lifetime_ps": 41, "percent_of_heat": 2.4}, {"branch": 1, "at": "q = (1/3, 0, 0)", "equivalent_wavevectors": 2, "frequency_cm-1": 21, "speed_km_per_s": 2.5, "lifetime_ps": 100, "percent_of_heat": 2.3}, {"branch": 3, "at": "q = (1/3, 0, 1/5)", "equivalent_wavevectors": 4, "frequency_cm-1": 52, "speed_km_per_s": 4.7, "lifetime_ps": 18, "percent_of_heat": 2.2}], "heat_capacity_weighted_anharmonic_linewidth_percent_of_frequency": 2.1, "cubic_forces_at_classical_thermal_displacements_percent_of_harmonic": 16, "four_phonon_percent_of_heat_carrying_phonons_scattering": 4, "tunnelling_percent_of_conductivity": 7}, "structure": {"cell": {"a": 13.134, "b": 5.714, "c": 11.303}, "sites": [["Ba", "16g", 0.1457, 0.2384, 0.1271], ["Mn", "8f", 0, 0.2398, 0.8714], ["O", "4a", 0, 0, 0], ["O", "8f", 0, 0.0011, 0.2672], ["O", "16g", 0.148, 0.2354, 0.384]], "relaxed_in": "r²SCAN+U (U = 1.7 eV on Mn)", "starting_structure": "a guess, made by putting other elements into another crystal's structure, and relaxing or resizing it with learned potentials"}, "ground_state": {"method": "r²SCAN+U", "program": "dft", "energy_above_hull_meV_per_atom": 0, "magnetic_order": "antiferromagnetic"}, "notes_on_the_results": {"notes": ["The conductivity would be 4% higher without four-phonon scattering, and unchanged in the relaxation-time approximation.", "Our own correction for the longest sound waves, which phono3py's mesh samples poorly, gives 15% of the conductivity.", "The grains' walls are taken to scatter every phonon. The conductivity in grains includes 0.34 W/(m K) of tunnelling, which was calculated again with the walls' scattering added to the modes' widths. The values by axis within one grain include tunnelling.", "Tunnelling isn't calculated again for the mean values without four-phonon scattering and with one isotope of each element, but is held at 0.34 W/(m K).", "By the fitted force constants, the lowest optical mode at Γ is 67 cm⁻¹, moving the atoms mostly along b, with 82% of its kinetic energy on Ba; and the lowest mode of the waves that double the cell, at q = (0, 0, 1/2), is 40 cm⁻¹, moving the atoms mostly along a, with 73% of its kinetic energy on Ba, 14% on O and 13% on Mn. Under 40 cm⁻¹ the fit can be off by tens of cm⁻¹, and can hide a weak instability. A mode can be low because its atoms are heavy, so these shares needn't show which atom is held most loosely.", "A separate calculation of its harmonic spectrum, by frozen waves, found no imaginary mode at its own wavevectors."]}, "run_times": {"this_property": ["Drawing of randomly displaced supercells: 2 s on 4 vCPUs (AMD EPYC).", "r²SCAN+U single point, 58 runs (spin-polarised): from 15 s (78 atoms, 3 k-points) to 2.2 min (130 atoms, 6 k-points) on 16 vCPUs (AMD EPYC), summing to 53 min.", "PBEsol+U single point, 2 runs (26 atoms, 24 k-points, spin-polarised): 27 to 38 s each on 4 vCPUs (AMD EPYC).", "PBEsol+U single point (26 atoms, 120 k-points, spin-polarised): 47 s on 16 vCPUs (AMD EPYC).", "PBEsol+U search for the lowest filling of the orbitals (26 atoms, 12 k-points, spin-polarised, light settings): 22 s on 4 vCPUs (AMD EPYC).", "PBEsol+U relaxation (26 atoms, 24 k-points, spin-polarised, 5 steps): 21 s on 16 vCPUs (AMD EPYC).", "PBEsol+U single point with band energies, 2 runs (26 atoms, 120 k-points, spin-polarised): 29 s (bands at 13 k-points) and 46 s (bands at 50 k-points) on 16 vCPUs (AMD EPYC).", "PBEsol+U DFPT permittivity and Born charges with their ground state (26 atoms, 48 k-points, further k-points of its own for the field's response, spin-polarised): 46 s on 16 vCPUs (AMD EPYC).", "phono3py and FourPhonon, phonon Boltzmann transport with three-phonon scattering and randomly sampled four-phonon processes, after a fit of force constants to given forces (26 atoms, 270 three-phonon q-points): 5.5 min on 16 vCPUs (AMD EPYC).", "Together these used 17 vCPU-hours."]}}